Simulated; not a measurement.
{"material": "RuAl(110) on LaScO₃(001) (orthorhombic perovskite structure)", "family": "metal films on oxides and halides", "design": {"metal": "RuAl(110)", "substrate": "LaScO3(001)"}, "interface": "RuAl(110) on LaScO₃(001) (orthorhombic perovskite structure)", "metal_structure": "caesium chloride", "model": "A clean film on a clean face, at 0 K. It is strained to a common cell with at least six of its atoms to a layer, and never to a smaller one or a multiple of that, even where the two lattices match, so it usually meets the face at many different sites. The work of adhesion is the work to part them, or twice the metal's surface energy if that is less. The contact angle follows from it by the Young–Dupré equation.", "method": "r²SCAN+rVV10 with PAW at 450 eV, in the DFT code. The learned potential PET-MAD searched for the face's reconstruction and the film's placing, and DFT relaxed the lowest that it found, with the ceramic's lower half held and the film's outer layers rigid. There is no dipole correction. Each material's crystal and surface energy, and an insulator's band edges, were calculated once beforehand, and aren't among this design's timed runs.", "check_against_measurements": {"summary": "The work of adhesion was compared with published wetting, mostly read at second hand (Harding 1970, Ogino 1973, Li 1992, Gladkikh 2015, and others). Nearly all is of liquid drops, whose works were divided by 0.78, the median ratio of the liquids' measured tensions to the calculated surface energies. On 46 pairs, changes were 0.73 J/m² off, against 0.84 for predicting none, but changes of substrate alone were no better than predicting none, and Fe, Co and Ni on silica came out about 1 J/m² too low. So the least change is supported only for a change of metal. A single contact angle, fitted to all pairs, does better, at 0.60. Pairs that reacted in the laboratory were left out, though some are allowed here, such as Ti on MgO. The angle was not scored, and the height and the barrier are unchecked. Three pairs that were found later, on Y₂O₃ and BaTiO₃, were missed by 0.4 to 0.6 J/m², and leave those figures nearly as they are. Only 16 of the listed crystals were compared, so the rest are unchecked, as are films of Sb, Bi and compounds.", "properties": {"work of adhesion": {"bar": "missed, with an error in a change of 0.73 J/m² where at most 0.45 was allowed, and 73% of signs right where 80% were needed", "least_change_taken_as_resolved": "0.8 J/m²"}}, "failed": {"a work of adhesion's change between two substrates": "an error in a change of 0.68 J/m², against a bar of 0.45 and 0.60 for predicting no change"}}, "known_limit": "The work to part is the strained film's, while the metal's surface energy is the unstrained one. The contact angle, the cap on the work of adhesion and any interface energy therefore mix the two, and may be biased where the strain changes the film's area by over 5%, as it does in this cell. The size of that bias wasn't calculated.", "warnings": ["The film is perfectly ordered, and none of its elements is let gather at a face. Its contact angle is only formal."], "work_of_adhesion_J_per_m2": 1.63, "work_to_part_J_per_m2": 1.63, "work_to_part_before_sides_relax_J_per_m2": 2.2, "work_to_part_by_PET_MAD_J_per_m2": 1.31, "contact_angle_degrees": 113, "metal_surface_energy_J_per_m2": 2.7, "ceramic_surface_energy_mean_of_both_faces_J_per_m2": 1.52, "first_layer_above_highest_ceramic_atom_angstrom": 2.19, "first_layer_to_nearest_ceramic_atom": {"Al–O": {"least_angstrom": 1.9, "mean_angstrom": 3.03}, "Al–La": {"least_angstrom": 3.17, "mean_angstrom": 3.51}, "Al–Sc": {"least_angstrom": 3.19, "mean_angstrom": 4.02}, "Ru–O": {"least_angstrom": 2.04, "mean_angstrom": 2.74}, "Ru–La": {"least_angstrom": 3.62, "mean_angstrom": 3.78}, "Ru–Sc": {"least_angstrom": 3.27, "mean_angstrom": 3.28}}, "in_the_top_angstrom_of_a_cell_of_the_bare_face": "3 O, 2 La and 2 Sc", "area_angstrom2": 46.6, "film_principal_strains": [-0.03, -0.0415], "angle_as_laid_between_film_shortest_in_plane_bond_and_face_shortest_repeat_degrees": 54.4, "k_mesh": [5, 3, 1], "electron_barrier_with_HSE06_edges_eV": 2.48, "ceramic_HSE06_gap_on_its_mesh_eV": 5.86, "barrier_range_over_the_middle_atoms_eV": 0.34, "barrier_definition": "The bulk's HSE06 conduction edge, lined up on the electrostatic potential at the slab's middle atoms, less the slab's r²SCAN+rVV10 Fermi level. The range is the span of those atoms' line-ups. That span is between single sites of a thin, relaxed slab, and isn't the mean's error. In 173 test designs the innermost atoms alone moved the mean by at most about 0.25 eV.", "bulk_HSE06_and_r2SCAN_edges_seconds_on_16_CPUs": 309, "crystals": ["LaScO₃ is indexed in Pnma, with a = 5.776 Å, b = 8.071 Å, c = 5.665 Å, as DFT relaxed it. It started from the Crystallography Open Database's entry 1532823, which PET-MAD relaxed first.", "RuAl is indexed in Pm-3m, with a = 2.977 Å, as DFT relaxed it. It started from the Crystallography Open Database's entry 1527371, which PET-MAD relaxed first."], "structure_relaxed_by_PET_MAD": {"cell_angstrom": [[5.776, 0.0, 0.0], [0.0, 8.071, 0.0], [0.0, 0.0, 29.72]], "elements": ["O", "O", "O", "La", "Sc", "Sc", "La", "O", "O", "O", "O", "O", "O", "La", "Sc", "Sc", "La", "O", "O", "O", "O", "O", "O", "La", "Sc", "Sc", "La", "O", "O", "O", "O", "O", "O", "La", "Sc", "Sc", "La", "O", "O", "O", "Al", "Al", "Al", "Al", "Ru", "Ru", "Ru", "Ru", "Al", "Al", "Al", "Al", "Ru", "Ru", "Ru", "Ru", "Al", "Al", "Al", "Al", "Ru", "Ru", "Ru", "Ru", "Al", "Al", "Al", "Al", "Ru", "Ru", "Ru", "Ru"], "positions_angstrom": [[3.713, 4.114, 5.5], [3.713, 8.003, 5.502], [0.271, 2.022, 5.806], [2.697, 6.058, 6.321], [5.529, 0.083, 6.372], [5.529, 3.96, 6.371], [2.684, 2.023, 6.149], [0.149, 6.058, 6.53], [1.631, 3.757, 7.514], [1.63, 0.295, 7.516], [4.666, 3.684, 8.126], [4.666, 0.357, 8.128], [3.124, 6.056, 8.607], [0.253, 2.021, 9.157], [2.876, 8.07, 9.166], [2.877, 4.042, 9.165], [5.584, 6.056, 9.18], [2.703, 2.02, 9.693], [1.18, 4.453, 10.339], [1.18, 7.654, 10.339], [4.067, 4.478, 10.866], [4.068, 7.63, 10.865], [5.577, 2.022, 11.498], [2.662, 6.058, 11.972], [5.764, 8.065, 12.019], [5.764, 4.049, 12.019], [3.125, 2.025, 12.062], [0.224, 6.058, 12.577], [1.735, 3.614, 13.143], [1.737, 0.431, 13.142], [4.534, 3.651, 13.702], [4.539, 0.387, 13.706], [3.091, 6.059, 14.421], [5.973, 2.022, 14.79], [2.822, 0.003, 14.892], [2.821, 4.041, 14.891], [5.546, 6.06, 14.893], [2.726, 2.025, 15.455], [0.939, 4.199, 15.622], [0.942, 7.922, 15.624], [2.617, 6.065, 17.846], [2.624, 10.099, 17.343], [5.467, 6.066, 18.037], [5.508, 10.102, 17.971], [4.058, 8.073, 17.811], [4.057, 4.059, 17.812], [1.099, 8.044, 17.632], [1.098, 4.091, 17.634], [2.586, 8.089, 19.904], [2.586, 4.05, 19.907], [5.505, 8.101, 19.968], [5.505, 4.037, 19.969], [4.028, 6.07, 20.007], [4.013, 10.106, 19.94], [1.17, 6.07, 19.997], [1.197, 10.105, 19.942], [2.604, 6.069, 22.115], [2.604, 10.105, 22.115], [5.492, 6.069, 22.115], [5.492, 10.105, 22.115], [4.048, 8.087, 22.115], [4.048, 4.051, 22.115], [1.161, 8.087, 22.115], [1.161, 4.051, 22.115], [2.604, 8.087, 24.22], [2.604, 4.051, 24.22], [5.492, 8.087, 24.22], [5.492, 4.051, 24.22], [4.048, 6.069, 24.22], [4.048, 10.105, 24.22], [1.161, 6.069, 24.22], [1.161, 10.105, 24.22]]}, "structure_relaxed_by_DFT": {"cell_angstrom": [[5.776, 0.0, 0.0], [0.0, 8.071, 0.0], [0.0, 0.0, 29.72]], "elements": ["O", "O", "O", "La", "Sc", "Sc", "La", "O", "O", "O", "O", "O", "O", "La", "Sc", "Sc", "La", "O", "O", "O", "O", "O", "O", "La", "Sc", "Sc", "La", "O", "O", "O", "O", "O", "O", "La", "Sc", "Sc", "La", "O", "O", "O", "Al", "Al", "Al", "Al", "Ru", "Ru", "Ru", "Ru", "Al", "Al", "Al", "Al", "Ru", "Ru", "Ru", "Ru", "Al", "Al", "Al", "Al", "Ru", "Ru", "Ru", "Ru", "Al", "Al", "Al", "Al", "Ru", "Ru", "Ru", "Ru"], "positions_angstrom": [[3.713, 4.114, 5.5], [3.713, 8.003, 5.502], [0.271, 2.022, 5.806], [2.697, 6.058, 6.321], [5.529, 0.083, 6.372], [5.529, 3.96, 6.371], [2.684, 2.023, 6.149], [0.149, 6.058, 6.53], [1.631, 3.757, 7.514], [1.63, 0.295, 7.516], [4.666, 3.684, 8.126], [4.666, 0.357, 8.128], [3.124, 6.056, 8.607], [0.253, 2.021, 9.157], [2.876, 8.07, 9.166], [2.877, 4.042, 9.165], [5.584, 6.056, 9.18], [2.703, 2.02, 9.693], [1.18, 4.453, 10.339], [1.18, 7.654, 10.339], [4.07, 4.473, 10.854], [4.069, 7.642, 10.856], [5.602, 2.021, 11.509], [2.665, 6.057, 11.977], [5.765, 8.06, 12.015], [5.765, 4.053, 12.015], [3.133, 2.021, 12.062], [0.194, 6.057, 12.568], [1.746, 3.641, 13.122], [1.746, 0.402, 13.122], [4.533, 3.662, 13.692], [4.533, 0.383, 13.692], [3.064, 6.058, 14.41], [5.96, 2.023, 14.788], [2.809, 0.002, 14.85], [2.81, 4.044, 14.85], [5.549, 6.059, 14.9], [2.735, 2.023, 15.418], [0.931, 4.19, 15.602], [0.931, 7.928, 15.603], [2.602, 6.063, 17.916], [2.615, 10.097, 17.313], [5.432, 6.062, 18.067], [5.502, 10.098, 18.005], [4.016, 8.092, 17.898], [4.015, 4.032, 17.898], [1.089, 8.042, 17.635], [1.09, 4.082, 17.634], [2.57, 8.072, 19.996], [2.57, 4.056, 19.996], [5.5, 8.1, 20.031], [5.5, 4.027, 20.03], [4.022, 6.064, 20.06], [4.001, 10.099, 19.974], [1.153, 6.064, 20.029], [1.201, 10.099, 19.966], [2.595, 6.064, 22.154], [2.595, 10.1, 22.154], [5.482, 6.064, 22.154], [5.482, 10.1, 22.154], [4.039, 8.082, 22.154], [4.039, 4.046, 22.154], [1.151, 8.082, 22.154], [1.151, 4.046, 22.154], [2.595, 8.082, 24.259], [2.595, 4.046, 24.259], [5.482, 8.082, 24.259], [5.482, 4.046, 24.259], [4.039, 6.064, 24.259], [4.039, 10.1, 24.259], [1.151, 6.064, 24.259], [1.151, 10.1, 24.259]]}, "run_times": ["search of a film's placings with PET-MAD (72 atoms): 55 s on 16 vCPUs (Intel Xeon).", "r²SCAN+rVV10 relaxation of a slab, 5 runs (32 to 72 atoms): 37 to 135 s each on 16 vCPUs (AMD EPYC).", "r²SCAN+rVV10 levels of a slab (72 atoms): 124 s on 16 vCPUs (Intel Xeon)."]}